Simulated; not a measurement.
{"formula": "Rh5Cu2SiB2", "space_group": "P4/mbm", "property": "electric field gradients and quadrupole couplings", "method": {"name": "r²SCAN", "program": "dft", "known_error": "In our tests on 74 crystals, 83 quadrupole couplings of various elements lay typically 10% from the measured ones, and within 25% four times in five, though small ones can be far off."}, "notes": ["The gradients are for atoms at rest. Vzz is the tensor's principal value of largest size. A coupling is the size of eQVzz/h, for the isotope's tabulated quadrupole moment Q (Stone, IAEA, INDC(NDS)-0833, 2021). A site's number counts its element's sites in the structure's order."], "caution": "Some of these results are doubtful; see the notes after them.", "values": {"sites": {"Rh1": {"Vzz_1e21_V_per_m2": -1.65, "asymmetry": 0.62}, "Rh2": {"Vzz_1e21_V_per_m2": -1.64, "asymmetry": 0.76}, "Cu": {"Vzz_1e21_V_per_m2": 0.32, "asymmetry": 0.88, "Vzz_axis": "along c (towards a neighbouring Cu)", "isotope": "63Cu", "quadrupole_coupling_size_MHz": 1.68, "highest_NQR_line_MHz": 0.943}, "Si": {"Vzz_1e21_V_per_m2": 2.75, "asymmetry": 0.0}, "B": {"Vzz_1e21_V_per_m2": 0.25, "asymmetry": 0.81, "isotope": "11B", "quadrupole_coupling_size_MHz": 0.247, "highest_NQR_line_MHz": 0.136}}}, "structure": {"cell": {"a": 9.179, "c": 2.812}, "sites": [["Rh", "2c", 0, 0.5, 0.5], ["Rh", "8j", 0.0708, 0.2078, 0.5], ["Cu", "4g", 0.1762, 0.6762, 0], ["Si", "2a", 0, 0, 0], ["B", "4g", 0.3721, 0.8721, 0]], "relaxed_in": "r²SCAN", "starting_structure": "a calculated one from the Alexandria database"}, "ground_state": {"method": "r²SCAN", "program": "dft", "energy_above_hull_meV_per_atom": 28, "magnetic_order": "none"}, "notes_on_the_results": {"notes": ["At Cu, a coarser mesh of k-points changes the gradient by 20%.", "By Löwdin's projections, Cu's d orbitals hold 9.75 electrons, and dxy + dx²−y² − (dxz + dyz)/2 − dz² is −0.01, with z along the axis of Vzz. These counts move charge from anions to cations, so they compare only between sites with like neighbours, and to about 0.03 electron. A positive imbalance makes Vzz more positive, but uneven p orbitals, which aren't counted, often outweigh it.", "At Rh1, Rh2, Si and B, a coarser mesh of k-points may change the gradient by up to a quarter, or by 0.04 × 10²¹ V/m² where it is small.", "Where the asymmetry is near 1, Vzz's sign and axis say little."]}, "run_times": {"this_property": ["r²SCAN single point with electric field gradients (20 atoms, 750 k-points): 31 s on 16 vCPUs (Intel Xeon).", "r²SCAN single point with electric field gradients (20 atoms, 352 k-points): 79 s on 4 vCPUs (Intel Xeon).", "r²SCAN single point (20 atoms, 352 k-points): 2.0 min on 4 vCPUs (Intel Xeon).", "Together these used 22 vCPU-minutes."]}}